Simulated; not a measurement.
{"property": "hyperfine couplings of a paramagnetic defect, as ESR and ENDOR would see them", "host": "α-Al₂O₃", "formula": "Al2O3", "defect": "Zn on a site of Al next to a vacancy of O", "symbol": "Zn_Al–v_O", "charge": 2, "spin_S": "1/2", "method": "Every coupling is calculated by DFT, and not measured, in the plane-wave PAW program VASP 6.6.1 (a patched build), with the tensors as in Szász, Hornos, Marsman and Gali (Phys. Rev. B 88, 075202). Each is under its method's name: the screened hybrid HSE06; DD-PBE0, an unscreened hybrid with a share of 1/ε∞ = 0.322 of exact exchange (with ε∞ from r²SCAN in our DFT code); the meta-GGA r²SCAN; or the GGA PBEsol. With less exact exchange a trapped carrier tends to spread further. The cell has 190 sites, on r²SCAN's lattice from our DFT code, with the Γ point alone, a cutoff of 400 eV and the PAW files Al_GW, O and Zn_GW. The starting structure and the spin came from an earlier search over sites, shapes and spins, in r²SCAN and HSE06 in our DFT code. HSE06 relaxed it at that spin, aiming at forces under 0.05 eV/Å. Each method was then made self-consistent at that one structure and spin, from HSE06's orbitals. The contact term includes VASP's perturbative term for the core's polarisation at O, which VASP finds with a GGA's potential in every method. It leaves out the frozen core's polarisation at Al and Zn. The calculation is scalar-relativistic, with no spin–orbit coupling, and so has no g shift and no orbital term. It has no vibrations either. Nuclear spins, moments and abundances are from EasySpin's table, after Stone (IAEA INDC(NDS)-0658 and 0650). For Zn the quadrupole moment is from Stone's later table (INDC(NDS)-0833).", "lab_check": "For nuclei other than transition-metal guests' own, the method passed its check against 73 measured couplings of 45 centres: HSE06's median error in a coupling's size was 7%, with 65 within 30%. DD-PBE0's was 7%, r²SCAN's 10% and PBEsol's 19%. HSE06's median error in 16 measured quadrupole couplings' sizes was 8%, and 58 of 71 centres had the point group of their source's model. Signs weren't checked, and many of the measured values were read from abstracts or from others' tables. Another 8 measured centres have no finished calculation.", "known_error": "In tests in HSE06 on a few centres, the largest coupling of the atom with the most spin changed by up to 7% in a cell twice as large (5 centres, in SiC, AlN, Si₃N₄ and HfO₂), by up to 3% with a higher cutoff and finer grids (9 centres), and by under 1% when relaxed further (10). In the first two of those tests, weaker couplings changed by up to 11% and 6%. All of those were at the Γ point. For five more centres in smaller cells of InGaZnO₄, In₂O₃ and ZnO, three of them at a mean-value point, the higher cutoff and finer grids changed none by over 4%. In narrower gaps the spin reaches further, and the errors are larger: for Se⁺ in Si, in PBEsol, 512 sites on a mesh changed the nearest Si's coupling by about 20%, and a weaker one by over a factor of two. Each PAW file was tested on a few small radicals or free ions, against all-electron X2C in PySCF in the same functional, with the coupling's operator by our own code. Each isotope below has VASP's error in a for the worst test with s-like spin, and for the worst with pure p or d spin, whose a comes from polarisation alone, where there was such a test. Those errors are percentages of the all-electron HSE06 value, and a positive one lies on the side away from zero. With p or d spin, much of r²SCAN's and PBEsol's difference from HSE06 in a is this error in the core's treatment, so b and the atoms' spins compare the functionals more fairly. The field gradients weren't tested in that way. Quadrupole couplings of B, Zn, Ga, Ge and In may be somewhat off. Searching 61 defects again, with three times the random moves, found a lower state at 7 of their 183 stable charges (4%).", "definitions": "Couplings are for H = S·A·I, with the state's whole spin S, and include the sign of the isotope's magnetic moment. The isotropic part a is the contact term. The axial part b is half of the dipolar principal value of largest size, so an axial tensor has a + 2b along its axis and a − b across it. At g = 2, 28.0 MHz splits a line by 1 mT. Vzz is the electric field gradient's principal value of largest size, and η is |Vxx − Vyy|/|Vzz|. In the methods other than HSE06, b and Vzz are from the principal values whose axes lie nearest to HSE06's. An atom's spin is the net spin, in electrons, of all the space that is nearer to it than to any other atom, so a vacancy's is shared among its neighbours. The parts by angular momentum are those within its PAW sphere, which misses much of a diffuse orbital and can take in some of a neighbour's. Places are in Å from the defect's middle. They and the axes are in the Cartesian frame of the primitive cell below. A small v is a vacancy.", "notes": ["The a of Zn is rough here, as it leaves out the core's polarisation. VASP's term for that is 12% of it in r²SCAN and 20% of it in PBEsol.", "The quadrupole coupling of Al may be somewhat too small, through its PAW file."], "structure_in_HSE06": {"in_words": "One Zn lies on a 6-fold site of Al, with 5 O at 1.90 to 2.01 Å. A 4-fold site of O is empty, 1.96 Å from the Zn.", "atoms_as_element_x_y_z_spin": ["Zn 0.48 0.73 -0.44 0.12", "O -0.33 2.20 0.44 0.19", "O 2.15 0.52 0.46 0.18", "O 1.19 -0.63 -1.73 0.20", "O -1.05 0.59 -1.73 0.17", "O 1.17 1.99 -1.84 0.00", "Al -2.08 -0.74 1.89 0.00", "Al 0.58 -2.31 1.44 0.00", "Al -2.10 -0.73 -1.00 0.00", "O -2.58 0.47 0.43 0.00", "O -2.58 -1.93 0.45 0.00", "O -0.99 -2.08 2.55 0.00"]}, "spin_on_all_atoms_by_element": {"HSE06": {"Al": -0.01, "O": 0.9, "Zn": 0.12}, "DD-PBE0": {"Al": -0.02, "O": 0.9, "Zn": 0.12}, "r²SCAN": {"Al": -0.01, "O": 0.88, "Zn": 0.13}, "PBEsol": {"Al": 0.0, "O": 0.87, "Zn": 0.13}}, "isotopes": {"⁶⁷Zn": {"I": "5/2", "γ/2π_MHz/T": 2.669, "Q_barn": 0.122, "natural_abundance_percent": 4.1, "tests_on_radicals": {"with s-like spin": {"all_electron_a_in_HSE06_MHz": 577, "VASP's_error_percent": {"HSE06": -2, "r²SCAN": -1, "PBEsol": 0}}, "VASP's_error_in_b_in_HSE06_percent": 3}}, "¹⁷O": {"I": "5/2", "γ/2π_MHz/T": -5.774, "Q_barn": -0.0256, "natural_abundance_percent": 0.038, "tests_on_radicals": {"with s-like spin": {"all_electron_a_in_HSE06_MHz": -275, "VASP's_error_percent": {"HSE06": 3, "r²SCAN": 15, "PBEsol": 6}}, "with pure p spin": {"all_electron_a_in_HSE06_MHz": -58.8, "VASP's_error_percent": {"HSE06": 5, "r²SCAN": 69, "PBEsol": 19}}, "VASP's_error_in_b_in_HSE06_percent": 2}}, "²⁷Al": {"I": "5/2", "γ/2π_MHz/T": 11.103, "Q_barn": 0.1466, "natural_abundance_percent": 100.0, "tests_on_radicals": {"with s-like spin": {"all_electron_a_in_HSE06_MHz": 640, "VASP's_error_percent": {"HSE06": -1, "r²SCAN": -5, "PBEsol": 0}}, "with pure p spin": {"all_electron_a_in_HSE06_MHz": -118, "VASP's_error_percent": {"HSE06": 4, "r²SCAN": 11, "PBEsol": -4}}, "VASP's_error_in_b_in_HSE06_percent": 0}}}, "about_the_shells": "No symmetry was imposed on the runs. The approximate point group has those of the crystal's operations that keep the nearby atoms within 0.07 Å (0.2 Å in a flexible network, if its bonds match), and the main spins and their couplings within 15%, in HSE06 or on a mesh if one was run. Spins and tensors are averaged over it, since the supercell and its k-point often have less symmetry than the defect. Where they split like nuclei by more than that, the group found is too low. A shell is the nuclei of one element that lie about as far from the defect's middle and whose principal values match within about 5% of the largest, by symmetry or by chance. Its values are their mean, and its place, neighbours and axis are those of one of them. Only the defect's own atoms, those with the most spin and the most strongly coupled are given, and none that lies nearly as close to the defect's image in the next cell. The values are for one frozen structure, whose spin can be gathered on fewer atoms than ESR finds. A real centre that hops or tunnels between like distortions shows their average, and one on another of the host's sites may differ.", "approximate_point_group": "C1", "shells": [{"nucleus": "⁶⁷Zn", "count": 1, "role": "the defect's own", "place_Å": "0.48 0.73 -0.44", "from_the_nearest_atom_with_the_most_spin_Å": 2.0, "neighbours": "5 O at 1.90 to 2.01 Å", "spin_on_each_atom": {"HSE06": 0.118, "DD-PBE0": 0.115, "r²SCAN": 0.129, "PBEsol": 0.131}, "spin_in_its_sphere_in_HSE06": {"s": -0.026, "p": -0.022, "d": 0.175}, "isotropic_a_MHz": {"HSE06": -108, "DD-PBE0": -125, "r²SCAN": -77.7, "PBEsol": -43.3}, "axial_b_MHz": {"HSE06": -19.3, "DD-PBE0": -19.8, "r²SCAN": -18.5, "PBEsol": -17.4}, "principal_values_in_HSE06_MHz": [-147, -90.9, -87.3], "axis_of_b_in_HSE06": "0.44 0.69 -0.58", "quadrupole_coupling_eQVzz/h_MHz": {"HSE06": 5.97, "DD-PBE0": 5.65, "r²SCAN": 6.78, "PBEsol": 8.46}, "η_in_HSE06": 0.4}, {"nucleus": "¹⁷O", "count": 1, "role": "the one with the most spin in HSE06", "place_Å": "1.19 -0.63 -1.73", "neighbours": "3 Al at 1.87 to 2.02 Å and 1 Zn at 2.00 Å", "spin_on_each_atom": {"HSE06": 0.204, "DD-PBE0": 0.216, "r²SCAN": 0.173, "PBEsol": 0.158}, "spin_in_its_sphere_in_HSE06": {"s": 0.005, "p": 0.179}, "isotropic_a_MHz": {"HSE06": -28.9, "DD-PBE0": -32.9, "r²SCAN": -33.0, "PBEsol": -17.4}, "core's_part_of_a_in_HSE06_MHz": 28.8, "axial_b_MHz": {"HSE06": -34.3, "DD-PBE0": -36.7, "r²SCAN": -29.0, "PBEsol": -25.5}, "principal_values_in_HSE06_MHz": [-97.6, 5.58, 5.31], "axis_of_b_in_HSE06": "-0.51 0.43 0.75", "quadrupole_coupling_eQVzz/h_MHz": {"HSE06": -4.6, "DD-PBE0": -4.88, "r²SCAN": -3.97, "PBEsol": -3.66}, "η_in_HSE06": 0.51}, {"nucleus": "¹⁷O", "count": 2, "place_Å": "-0.33 2.20 0.44", "from_the_nearest_atom_with_the_most_spin_Å": 3.87, "neighbours": "3 Al at 1.85 to 1.99 Å and 1 Zn at 1.90 Å", "spin_on_each_atom": {"HSE06": 0.187, "DD-PBE0": 0.194, "r²SCAN": 0.167, "PBEsol": 0.152}, "spin_in_its_sphere_in_HSE06": {"s": 0.005, "p": 0.165}, "isotropic_a_MHz": {"HSE06": -24.8, "DD-PBE0": -28.2, "r²SCAN": -30.4, "PBEsol": -15.1}, "core's_part_of_a_in_HSE06_MHz": 26.7, "axial_b_MHz": {"HSE06": -32.0, "DD-PBE0": -33.4, "r²SCAN": -28.3, "PBEsol": -24.9}, "principal_values_in_HSE06_MHz": [-88.8, 7.27, 7.0], "axis_of_b_in_HSE06": "-0.42 0.89 0.15", "quadrupole_coupling_eQVzz/h_MHz": {"HSE06": -5.5, "DD-PBE0": -5.68, "r²SCAN": -5.01, "PBEsol": -4.7}, "η_in_HSE06": 0.54}, {"nucleus": "¹⁷O", "count": 1, "place_Å": "-1.05 0.59 -1.73", "from_the_nearest_atom_with_the_most_spin_Å": 2.55, "neighbours": "3 Al at 1.84 to 2.03 Å and 1 Zn at 2.01 Å", "spin_on_each_atom": {"HSE06": 0.169, "DD-PBE0": 0.175, "r²SCAN": 0.151, "PBEsol": 0.141}, "spin_in_its_sphere_in_HSE06": {"s": 0.005, "p": 0.149}, "isotropic_a_MHz": {"HSE06": -27.5, "DD-PBE0": -30.9, "r²SCAN": -31.5, "PBEsol": -18.1}, "core's_part_of_a_in_HSE06_MHz": 24.1, "axial_b_MHz": {"HSE06": -29.0, "DD-PBE0": -30.2, "r²SCAN": -25.6, "PBEsol": -23.0}, "principal_values_in_HSE06_MHz": [-85.5, 1.78, 1.25], "axis_of_b_in_HSE06": "0.68 0.17 0.72", "quadrupole_coupling_eQVzz/h_MHz": {"HSE06": -4.6, "DD-PBE0": -4.75, "r²SCAN": -4.19, "PBEsol": -3.96}, "η_in_HSE06": 0.97}, {"nucleus": "¹⁷O", "count": 1, "place_Å": "-0.29 4.65 0.44", "from_the_nearest_atom_with_the_most_spin_Å": 5.9, "neighbours": "4 Al at 1.86 to 1.98 Å", "spin_on_each_atom": {"HSE06": 0.027, "DD-PBE0": 0.024, "r²SCAN": 0.033, "PBEsol": 0.035}, "spin_in_its_sphere_in_HSE06": {"s": 0.001, "p": 0.024}, "isotropic_a_MHz": {"HSE06": -4.2, "DD-PBE0": -4.35, "r²SCAN": -6.03, "PBEsol": -3.37}, "core's_part_of_a_in_HSE06_MHz": 3.87, "axial_b_MHz": {"HSE06": -4.75, "DD-PBE0": -4.27, "r²SCAN": -5.71, "PBEsol": -5.7}, "principal_values_in_HSE06_MHz": [-13.7, 0.58, 0.52], "axis_of_b_in_HSE06": "0.04 0.98 -0.18", "quadrupole_coupling_eQVzz/h_MHz": {"HSE06": 2.3, "DD-PBE0": 2.29, "r²SCAN": 2.22, "PBEsol": 2.2}, "η_in_HSE06": 0.38}, {"nucleus": "²⁷Al", "count": 1, "place_Å": "2.85 -0.74 -0.88", "from_the_nearest_atom_with_the_most_spin_Å": 1.87, "neighbours": "6 O at 1.84 to 2.00 Å", "spin_on_each_atom": {"HSE06": -0.003, "DD-PBE0": -0.004, "r²SCAN": -0.002, "PBEsol": -0.001}, "spin_in_its_sphere_in_HSE06": {"s": -0.001, "p": -0.001}, "isotropic_a_MHz": {"HSE06": -11.3, "DD-PBE0": -12.2, "r²SCAN": -9.75, "PBEsol": -8.18}, "axial_b_MHz": {"HSE06": -0.43, "DD-PBE0": -0.43, "r²SCAN": -0.39, "PBEsol": -0.42}, "principal_values_in_HSE06_MHz": [-12.2, -10.9, -10.9], "axis_of_b_in_HSE06": "0.33 0.75 -0.58", "quadrupole_coupling_eQVzz/h_MHz": {"HSE06": 2.33, "DD-PBE0": 2.34, "r²SCAN": 2.27, "PBEsol": 2.3}, "η_in_HSE06": 0.59}, {"nucleus": "¹⁷O", "count": 1, "place_Å": "4.27 -0.74 0.44", "from_the_nearest_atom_with_the_most_spin_Å": 3.77, "neighbours": "4 Al at 1.87 to 1.96 Å", "spin_on_each_atom": {"HSE06": 0.023, "DD-PBE0": 0.021, "r²SCAN": 0.028, "PBEsol": 0.029}, "spin_in_its_sphere_in_HSE06": {"s": 0.001, "p": 0.021}, "isotropic_a_MHz": {"HSE06": -3.69, "DD-PBE0": -3.92, "r²SCAN": -5.1, "PBEsol": -2.88}, "core's_part_of_a_in_HSE06_MHz": 3.35, "axial_b_MHz": {"HSE06": -4.13, "DD-PBE0": -3.82, "r²SCAN": -4.75, "PBEsol": -4.72}, "principal_values_in_HSE06_MHz": [-11.9, 0.51, 0.38], "axis_of_b_in_HSE06": "0.84 -0.52 -0.17", "quadrupole_coupling_eQVzz/h_MHz": {"HSE06": 2.42, "DD-PBE0": 2.42, "r²SCAN": 2.33, "PBEsol": 2.3}, "η_in_HSE06": 0.38}, {"nucleus": "¹⁷O", "count": 2, "place_Å": "1.89 -2.09 -3.88", "from_the_nearest_atom_with_the_most_spin_Å": 2.69, "neighbours": "4 Al at 1.86 to 1.98 Å", "spin_on_each_atom": {"HSE06": 0.023, "DD-PBE0": 0.02, "r²SCAN": 0.031, "PBEsol": 0.034}, "spin_in_its_sphere_in_HSE06": {"s": 0.001, "p": 0.021}, "isotropic_a_MHz": {"HSE06": -2.83, "DD-PBE0": -2.95, "r²SCAN": -4.6, "PBEsol": -2.15}, "core's_part_of_a_in_HSE06_MHz": 3.38, "axial_b_MHz": {"HSE06": -4.13, "DD-PBE0": -3.66, "r²SCAN": -5.28, "PBEsol": -5.39}, "principal_values_in_HSE06_MHz": [-11.1, 1.31, 1.29], "axis_of_b_in_HSE06": "-0.13 0.55 0.82", "quadrupole_coupling_eQVzz/h_MHz": {"HSE06": 1.9, "DD-PBE0": 1.96, "r²SCAN": 1.67, "PBEsol": 1.61}, "η_in_HSE06": 0.64}], "agreement_between_methods": {"about": "Each is against HSE06. The overlap is 1 − Σ|s − s′|/Σ(|s| + |s′|) over all atoms, and is 1 where their spins are the same. The counts and the mean are over the shells above that have a principal value of 5 MHz or more in HSE06, and the mean is of the changes' sizes, in the principal value whose axis lies nearest to that of HSE06's largest.", "DD-PBE0": {"overlap_of_the_atoms'_spins": 0.97, "shells_with_the_same_sign_of_a": "8 of 8", "same_strongest_shell": true, "mean_change_in_the_largest_principal_value_percent": 7}, "r²SCAN": {"overlap_of_the_atoms'_spins": 0.91, "shells_with_the_same_sign_of_a": "8 of 8", "same_strongest_shell": true, "mean_change_in_the_largest_principal_value_percent": 17}, "PBEsol": {"overlap_of_the_atoms'_spins": 0.86, "shells_with_the_same_sign_of_a": "8 of 8", "same_strongest_shell": true, "mean_change_in_the_largest_principal_value_percent": 23}}, "host_crystal": {"space_group": "R-3c", "primitive_cell_Å": ["-4.7596 0.0000 0.0000", "2.3798 -4.1219 0.0000", "-2.3798 1.3740 4.3321"], "supercell_matrix": [[-2, -3, -1], [0, 2, -1], [3, 0, -1]], "nearest_image_Å": 12.7}, "run_times": ["a rough start in PBEsol or PBEsol+U, an HSE06 relaxation, and the couplings in HSE06 and then in the three other methods, in VASP (189 atoms): 4,276 s on 16 vCPUs (AMD EPYC)."]}